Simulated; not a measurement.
{"formula": "C22H13IO2", "space_group": "P-1", "property": "spin–orbit splittings at the band edges", "method": {"name": "r²SCAN with spin–orbit coupling", "program": "dft", "known_error": "In our tests on 11 semiconductors with no atom heavier than tellurium, r²SCAN's split-off energies were typically 5% under the measured ones (in Carrier and Wei, arXiv:cond-mat/0403409), while its gaps are usually too narrow, and its spin splittings have had only one test against measurement (Sakano et al., arXiv:1205.3005)."}, "notes": ["The bands, and so the gap, were made self-consistent with spin–orbit coupling, with no atom moved.", "The crystal has an inversion, which with time reversal keeps every level twofold, so no band's spins are split.", "Coordinates of k are in the reciprocal axes of the conventional cell.", "The remaining notes are on the crystal's structure and ground state.", "In a crystal of molecules, the gap in r²SCAN+rVV10 was typically 35 to 45% narrower than by G₀W₀ in our tests."], "values": {"r²SCAN_gap_without_the_coupling_eV": 2.81, "r²SCAN_gap_with_the_coupling_eV": 2.8, "valence_top_at": "zone-boundary point k = (0, 0, 0.5)", "conduction_bottom_at": "zone-boundary point k = (0.5, 0, 0)", "valence_spin_splitting_meV": 0, "valence_spin_splitting_coefficient_α_eV_Å": 0, "conduction_spin_splitting_meV": 0, "conduction_spin_splitting_coefficient_α_eV_Å": 0}, "structure": {"cell": {"a": 9.277, "b": 9.689, "c": 10.694, "alpha": 99.38, "beta": 92.44, "gamma": 119.17}, "sites": [["C", "2i", 0.0215, 0.325, 0.039], ["C", "2i", 0.0366, 0.6618, 0.8435], ["C", "2i", 0.0792, 0.7116, 0.0753], ["C", "2i", 0.1221, 0.0525, 0.8626], ["C", "2i", 0.1569, 0.1455, 0.7699], ["C", "2i", 0.1872, 0.5004, 0.5319], ["C", "2i", 0.1941, 0.6811, 0.8448], ["C", "2i", 0.2173, 0.7161, 0.4051], ["C", "2i", 0.2324, 0.6632, 0.5155], ["C", "2i", 0.2413, 0.7381, 0.0759], ["C", "2i", 0.2458, 0.0901, 0.9615], ["C", "2i", 0.2605, 0.877, 0.4187], ["C", "2i", 0.2869, 0.6713, 0.7339], ["C", "2i", 0.2894, 0.7661, 0.6351], ["C", "2i", 0.2971, 0.7205, 0.9594], ["C", "2i", 0.316, 0.2772, 0.7767], ["C", "2i", 0.3174, 0.9806, 0.5392], ["C", "2i", 0.3334, 0.9268, 0.6493], ["C", "2i", 0.4063, 0.2212, 0.9685], ["C", "2i", 0.4403, 0.3144, 0.8747], ["C", "2i", 0.4559, 0.7157, 0.8027], ["C", "2i", 0.4598, 0.7409, 0.9312], ["H", "2i", 0.039, 0.3608, 0.2458], ["H", "2i", -0.0011, 0.9491, 0.8573], ["H", "2i", 0.0306, 0.7203, 0.1648], ["H", "2i", 0.0614, 0.1148, 0.6914], ["H", "2i", 0.1454, 0.341, 0.0366], ["H", "2i", 0.1704, 0.6331, 0.3128], ["H", "2i", 0.2193, 0.015, 0.0317], ["H", "2i", 0.2508, 0.9245, 0.3357], ["H", "2i", 0.3215, 0.7709, 0.1651], ["H", "2i", 0.3432, 0.3505, 0.7052], ["H", "2i", 0.3505, 0.1058, 0.5468], ["H", "2i", 0.3764, 1.0078, 0.7425], ["H", "2i", 0.4359, 0.5826, 0.1203], ["O", "2i", 0.1354, 0.3753, 0.4541], ["O", "2i", 0.21, 0.5055, 0.6597], ["I", "2i", 0.3663, 0.2977, 0.3017]], "relaxed_in": "r²SCAN+rVV10", "starting_structure": "a measured one from the Crystallography Open Database"}, "ground_state": {"method": "r²SCAN+rVV10", "program": "dft", "energy_above_hull_meV_per_atom": 220, "magnetic_order": "none"}, "notes_on_the_results": {"notes": ["Without the coupling, neither edge is a threefold level that lies clear of the other bands, so no split-off energy is given.", "The remaining notes are on the crystal's structure and ground state.", "Its volume ends 6% smaller than in the measured structure from which it began. The calculation leaves out thermal and zero-point expansion."]}, "run_times": {"this_property": ["r²SCAN single point, 2 runs (76 atoms): 12 s (48 k-points) and 13 s (18 k-points) on 16 vCPUs.", "r²SCAN single point with band energies, 3 runs (76 atoms, 18 k-points): from 20 s (bands at 15 k-points) to 55 s (bands at 52 k-points) on 16 vCPUs (Intel Xeon), summing to 1.8 min.", "r²SCAN+SOC single point with band energies (76 atoms, 18 k-points, with a search for the band edges over many further k-points): 75 s on 16 vCPUs (Intel Xeon).", "Together these used 56 vCPU-minutes."]}}